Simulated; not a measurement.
{"formula": "Ca2NbMoO6", "space_group": "C2/m", "property": "surface energy and band edges", "of": {"face": "(0 0 1)", "terminations": ["half a plane of Mo, with O at 0.70 Å beneath it as cut", "half a plane of Mo, with O at 0.70 Å beneath it as cut"]}, "method": {"name": "r²SCAN+U (U = 2.7 eV on Mo) on a slab", "program": "dft"}, "notes": ["The cut leaves half of one plane on each side, and a face that ends in a whole plane can have very different values.", "The cut breaks 11.1 Mo–O (2.09 to 2.12 Å) and 7.4 Ca–O (2.32 Å) bonds per nm², for the two new faces together.", "The slab's two sides end in the same planes, but their atoms may lie differently, so its energy and stress are their means, and any pair of numbers has one for each.", "With a U, the d or f electrons at a face may have several states, and no other was sought.", "The slab is bare and stoichiometric. A learned potential (PET-OMat) chose its cut and starting positions, from which r²SCAN+U relaxed it.", "The remaining notes are on the crystal's structure and ground state.", "A non-collinear magnetic order, of which none was calculated, may be lower.", "The gap in r²SCAN+U may be too narrow, but a U on Mo or W can also open a gap in a crystal that is really a metal.", "r²SCAN+U can choose the wrong magnetic order, or give one to a crystal that really has none."], "caution": "Some of these results are doubtful; see the notes after them.", "structure": {"cell": {"a": 9.619, "b": 5.617, "c": 5.599, "beta": 125.11}, "sites": [["Ca", "4i", 0.2505, 0, 0.772], ["Nb", "2a", 0, 0, 0], ["Mo", "2d", 0, 0.5, 0.5], ["O", "4i", 0.2403, 0, 0.3474], ["O", "8j", 0.0598, 0.2451, 0.8186]], "relaxed_in": "r²SCAN+U (U = 2.7 eV on Mo)", "starting_structure": "a calculated one from the Alexandria database", "slab": {"atoms": 60, "thickness_A": 13.7, "surface_cell": {"a": 5.57, "b": 9.7, "gamma": 89.4}}}, "values": {"mean_surface_energy_J_per_m2": null, "ionisation_energy_eV": null, "electron_affinity_eV": null}, "ground_state": {"method": "r²SCAN+U", "program": "dft", "energy_above_hull_meV_per_atom": 0, "magnetic_order": "antiferromagnetic"}, "notes_on_the_results": {"notes": ["More than 3.5 Å below the face, neighbouring atoms move 1.3 Å against each other as the slab relaxes, so it may no longer be a piece of this crystal. So its figures are unreliable, and none is given as a value."], "on_the_method": {"known_error": "None applies, since it gives no value."}}, "run_times": {"this_property": ["The learned potential PET-OMat, first guess at the structure, which DFT may not use (20 atoms): 7 s on 4 vCPUs (AMD EPYC).", "The learned potential PET-OMat, screening and relaxations of candidate slabs, 4 runs: from 87 s (at most 96 atoms, 1 face) to 7.5 min (at most 200 atoms, 3 faces) on 16 vCPUs (AMD EPYC), summing to 17 min.", "r²SCAN+U single point, 14 runs (spin-polarised): from 19 s (20 atoms, 4×4×4 k-mesh) to 11 min (100 atoms, 12 k-points, cell with vacuum) on 16 vCPUs, summing to 35 min.", "r²SCAN+U single point (100 atoms, 60 k-points, spin-polarised, cell with vacuum): 34 min on 32 vCPUs (Intel Xeon).", "r²SCAN+U relaxation in a fixed cell, 5 runs (spin-polarised, cell with vacuum): from 97 s (40 atoms, 9 k-points, 6 steps) to 9.8 min (100 atoms, 9 k-points, 9 steps) on 16 vCPUs (Intel Xeon), summing to 25 min.", "r²SCAN+U single point with band energies, 3 runs (spin-polarised): from 13 s (20 atoms, 36 k-points, bands at 1 k-point) to 8.6 min (100 atoms, 9 k-points, bands at 20 k-points, cell with vacuum) on 16 vCPUs (Intel Xeon), summing to 13 min.", "HSE06 single point with band energies (20 atoms, 36 k-points, bands at 4 k-points, spin-polarised): 83 s on 16 vCPUs (Intel Xeon).", "PBEsol+U single point (20 atoms, 12 k-points, spin-polarised): 11 s on 4 vCPUs (AMD EPYC).", "HSE06 single point (20 atoms, 36 k-points, spin-polarised): 3.5 min on 16 vCPUs (AMD EPYC).", "HSE06 single point, 2 runs (spin-polarised, cell with vacuum): 3.0 min (40 atoms, 9 k-points) and 3.5 min (60 atoms, 4 k-points) on 16 vCPUs (Intel Xeon).", "Together these used 45 vCPU-hours.", "These runs were for 4 cuts of its faces together."]}}